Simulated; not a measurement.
{"formula": "Cr2C", "space_group": "P-3m1", "property": "altermagnetism and spin splitting", "method": {"name": "r²SCAN", "program": "dft", "known_error": "Its classing of a given order agreed with a second analysis for all 137 antiferromagnets in our tests, so it is as sure as the calculated order and structure."}, "notes": ["The remaining notes are on the crystal's structure and ground state.", "r²SCAN puts the magnetic metals Cr, Fe and Co too low in energy beside many of their compounds, so one that has been made can seem unstable, most of all where that element is among its competing phases.", "r²SCAN can give a metal moments that are too large, or that the real one lacks, and can choose the wrong order."], "caution": "The crystal's structure or ground state is in some doubt; see the notes after the results.", "structure": {"cell": {"a": 2.838, "c": 4.346}, "sites": [["Cr", "2d", "1/3", "2/3", 0.2531], ["C", "1a", 0, 0, 0]], "relaxed_in": "r²SCAN", "starting_structure": "a calculated one from the Materials Project"}, "values": {"is_altermagnet": false, "largest_spin_moment_within_a_sphere_μB": 1.29}, "ground_state": {"method": "r²SCAN", "program": "dft", "energy_above_hull_meV_per_atom": 82, "magnetic_order": "antiferromagnetic"}, "notes_on_the_results": {"notes": ["In the calculated order, spins are opposed in 2/3 of the Cr–Cr pairs at 2.70 Å and in 2/3 at 2.74 Å. The real crystal's pattern can be another.", "It isn't an altermagnet, since a translation takes one spin's atoms to the other's, which makes the two spins' bands the same at every k-point. None of the orders that were searched is one.", "The remaining notes are on the crystal's structure and ground state.", "Another structure of this formula, one built by analogy with a form of V₂C, in space group Pbcn, lies 76 meV per atom below the crystal.", "In its magnetic order, a distortion strains the crystal by up to 2.1% and shifts atoms by up to 0.02 Å, which is averaged out in the structure that is given."]}}